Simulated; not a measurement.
{"material": "amorphous SiO₂/largely crystalline HfO₂ with an oxide layer of 50% Ba and 50% Th", "family": "dipole layers between amorphous silica and largely crystalline hafnia", "design": {"dopant": "Ba", "codopant": "Th", "share": 50}, "added_cations_1e14_per_cm2": {"Ba": 3.63, "Th": 3.63}, "method": "Learned potentials made this structure. NEP89 quenched the two films, and PET-MAD relaxed them, and then, with every mass set to 25 u, melted the middle of the stack at 5000 K, held it at 3200 K for 4.5 ps, cooled it to 1400 K in 9 ps and then to 100 K, and relaxed it. r²SCAN at 500 eV (PAW, Γ point, dipole correction) then relaxed it for up to 12 steps, towards 0.12 eV/Å. Atoms tagged 0 stayed where the potentials put them, and those tagged 2 moved as one body. The undoped stacks' and crystalline oxides' values were calculated beforehand in the DFT code, with the same PAW files. A threshold shift is the vacuum step of a blank, which is the same stack with a layer of HfO₂, less this stack's.", "check_against_measurements": "This method missed its check: for six elements, differences between mean shifts were 0.32 V off, where 0.25 was allowed and predicting no change gives 0.44. That supports a large change's direction, and not its size. The other quantities are unchecked. No measured shift was compared for Ba. No measured shift was compared for Th.", "limits": "There is no silicon channel, gate metal or fixed charge, and the layer was put at the interface by hand. The potentials have no explicit long-range electrostatics. PET-MAD's energies favour large dipoles more than r²SCAN's do, so it probably exaggerates differences between layers. The slab's free faces can set its gap. The melt's height is fixed by an assumed volume for each oxide, which the added thickness mostly repeats.", "note": "This is one small glass. Its step scatters from glass to glass by 0.6 to 1.2 V, depending on the layer, so only the mean of many is a prediction. A state's shares are as the DFT code divides it among the atoms, and another division would give other shares.", "zero_of_the_shifts": "The blank only adds HfO₂ to HfO₂, which should shift nothing, yet its vacuum step lies 0.26 ± 0.05 V from that of the stack with no layer, for an unknown cause. So the zero of these shifts is unsure by about that much, and those from the blank were mostly more negative than the measured ones.", "threshold_shift_of_all_cells_V": {"mean": -1.018, "standard_error": 0.074, "cells": 128, "mean_from_the_stack_with_no_layer": -0.753}, "r2SCAN": {"vacuum_step_hafnia_less_silica_eV": -0.597, "slab_gap_eV": 3.851, "highest_filled_state_shares": {"O": 0.95, "Si": 0.04, "Hf": 0.0, "Th": 0.0, "Ba": 0.01}, "lowest_empty_state_shares": {"O": 0.47, "Si": 0.0, "Hf": 0.48, "Th": 0.05, "Ba": 0.0}, "threshold_shift_V": -0.287, "largest_force_left_eV_per_angstrom": 0.084, "dopants": {"Ba": {"effective_coordination_number": 6.33, "oxygen_bond_angstrom": 2.721, "share_of_its_oxygens_on_Si": 0.52, "share_of_its_oxygens_on_Hf": 0.48}, "Th": {"effective_coordination_number": 5.67, "oxygen_bond_angstrom": 2.34, "share_of_its_oxygens_on_Si": 0.26, "share_of_its_oxygens_on_Hf": 0.7}}, "Si_O_Si_bridges": 42, "oxygens_on_one_Si": 12, "O_O_bonds": 0}, "structure_from_the_learned_potentials": {"cell_angstrom": [10.5, 10.5, 30.0], "elements": "O Si O O O O Si O O O Si O O Si O O Si Si Si O O Si O O O Si Si O Si O O O Si O O Si Si O O Si O Si O Si O O O O Si Si O O Si O O Si O O Si O O O O O O O Si O O O Si O O O Hf O O O O O Hf O O Hf O O Hf O O O Hf O O O Hf O O O Hf O Hf O O O O O O O O O O O Hf O O Hf Hf Hf O O Hf O O Hf Hf Hf Hf Hf Hf Hf O O O Hf Hf Hf O O O O O O Hf O Th O Ba Th O O O Th Ba O O Ba O Th O O O Ba O O", "tags": "01001000101100110111010010110011010010011000100000010010000101110110111111221222111211221221211221211122211212222211212222212122211111112111121211111111111111111111", "positions_angstrom": [[7.891, 5.193, 6.537], [9.342, 2.131, 10.791], [6.822, 0.282, 8.267], [1.609, 0.13, 8.218], [2.142, 1.154, 10.356], [0.536, 1.276, 6.096], [8.693, 3.921, 7.202], [8.406, 7.182, 8.239], [3.003, 0.176, 14.516], [0.491, 7.145, 8.131], [8.705, 4.896, 10.251], [7.871, 1.826, 10.104], [2.058, 3.404, 5.588], [9.74, 7.282, 9.177], [9.774, 6.11, 10.301], [6.917, 8.824, 10.193], [4.563, 2.6, 8.476], [4.095, 10.259, 13.402], [9.997, 6.742, 17.051], [7.26, 5.382, 10.773], [5.439, 8.671, 7.971], [8.273, 8.766, 11.118], [3.94, 5.146, 5.449], [1.858, 6.798, 5.858], [4.88, 5.4, 9.805], [4.308, 0.776, 6.147], [5.666, 5.386, 11.204], [8.458, 7.677, 12.277], [6.03, 9.64, 9.121], [7.02, 7.79, 6.064], [3.708, 8.947, 12.539], [3.978, 0.992, 12.222], [7.302, 1.797, 8.533], [9.552, 8.64, 10.056], [4.41, 7.724, 5.703], [0.564, 7.515, 6.535], [9.338, 0.189, 13.058], [9.622, 7.086, 5.907], [4.414, 2.258, 5.399], [3.543, 7.474, 11.905], [9.863, 1.523, 12.2], [1.221, 1.483, 9.02], [6.127, 2.892, 8.574], [3.434, 6.524, 6.185], [8.526, 7.339, 17.534], [3.928, 3.719, 7.522], [5.436, 10.142, 5.79], [4.317, 1.161, 7.739], [8.194, 6.815, 6.658], [3.628, 3.622, 5.933], [8.135, 2.38, 7.249], [5.576, 10.276, 13.985], [0.884, 2.815, 6.517], [3.536, 6.479, 7.795], [10.244, 1.654, 9.56], [1.424, 10.497, 6.596], [8.848, 4.271, 8.762], [2.868, 0.084, 5.859], [5.616, 8.594, 6.354], [9.307, 3.706, 11.184], [0.703, 9.109, 6.277], [5.462, 4.216, 12.295], [2.298, 5.083, 9.919], [4.792, 10.354, 10.001], [10.112, 3.799, 6.428], [4.178, 2.435, 10.04], [3.408, 6.072, 9.383], [1.507, 2.741, 8.033], [2.258, 6.792, 12.629], [8.451, 0.649, 14.298], [3.754, 0.957, 10.612], [5.034, 6.662, 12.147], [8.425, 6.188, 14.599], [2.719, 7.5, 19.722], [10.065, 0.666, 23.072], [8.318, 10.05, 22.785], [0.501, 3.829, 19.914], [6.566, 9.728, 24.597], [8.316, 7.326, 22.593], [8.313, 2.076, 22.586], [6.728, 6.103, 17.83], [6.416, 3.112, 19.944], [2.097, 2.694, 16.525], [4.814, 8.58, 24.174], [9.151, 2.36, 18.554], [7.539, 3.633, 14.353], [1.314, 8.582, 24.178], [1.314, 4.803, 22.788], [1.061, 1.51, 18.603], [4.814, 10.051, 22.782], [8.314, 3.327, 24.172], [4.105, 4.751, 15.145], [8.315, 4.801, 22.785], [4.697, 1.957, 16.608], [8.928, 7.164, 19.791], [3.066, 2.035, 24.541], [3.069, 7.286, 24.55], [10.174, 6.067, 20.941], [6.565, 5.915, 23.076], [2.779, 0.508, 20.854], [3.079, 0.96, 16.327], [6.691, 0.541, 20.991], [4.812, 4.802, 22.786], [6.561, 7.287, 24.545], [6.564, 2.035, 24.539], [3.366, 3.067, 19.821], [6.099, 7.002, 16.148], [4.811, 7.327, 22.59], [7.822, 10.45, 18.14], [4.812, 2.076, 22.585], [10.061, 2.034, 24.544], [1.314, 10.052, 22.785], [3.064, 0.666, 23.07], [1.311, 7.329, 22.595], [10.366, 9.5, 13.37], [9.758, 0.259, 19.156], [8.316, 8.579, 24.176], [1.62, 2.14, 20.417], [3.063, 9.728, 24.598], [1.311, 2.079, 22.588], [4.813, 3.327, 24.171], [10.066, 9.726, 24.601], [10.062, 7.284, 24.554], [2.687, 9.516, 19.45], [10.064, 5.917, 23.079], [0.422, 3.279, 17.61], [1.313, 3.329, 24.174], [6.566, 0.664, 23.07], [3.063, 5.917, 23.078], [9.343, 4.356, 14.868], [6.795, 7.552, 19.535], [10.124, 1.194, 20.876], [4.786, 9.044, 19.853], [1.486, 5.792, 19.813], [4.759, 7.037, 20.302], [4.878, 3.796, 20.888], [6.564, 4.475, 24.599], [6.098, 5.562, 21.033], [3.194, 10.073, 17.659], [0.067, 7.51, 15.758], [4.879, 5.816, 18.647], [10.064, 4.474, 24.601], [6.784, 9.682, 19.676], [3.062, 4.475, 24.601], [6.084, 5.42, 14.504], [3.305, 5.479, 20.96], [6.568, 1.84, 12.694], [10.465, 7.22, 13.453], [8.766, 9.155, 20.14], [6.364, 4.443, 16.784], [9.924, 2.766, 15.959], [3.938, 4.084, 17.202], [7.592, 8.891, 15.355], [8.191, 5.302, 19.17], [1.89, 4.872, 18.068], [2.311, 4.131, 12.186], [3.391, 7.483, 10.281], [8.544, 3.425, 20.422], [0.16, 6.879, 18.568], [0.197, 4.968, 13.578], [9.922, 5.124, 16.767], [7.385, 1.992, 16.586], [0.728, 9.491, 19.1], [8.269, 10.21, 11.861]]}, "structure_after_r2SCAN": {"cell_angstrom": [10.5, 10.5, 30.0], "elements": "O Si O O O O Si O O O Si O O Si O O Si Si Si O O Si O O O Si Si O Si O O O Si O O Si Si O O Si O Si O Si O O O O Si Si O O Si O O Si O O Si O O O O O O O Si O O O Si O O O Hf O O O O O Hf O O Hf O O Hf O O O Hf O O O Hf O O O Hf O Hf O O O O O O O O O O O Hf O O Hf Hf Hf O O Hf O O Hf Hf Hf Hf Hf Hf Hf O O O Hf Hf Hf O O O O O O Hf O Th O Ba Th O O O Th Ba O O Ba O Th O O O Ba O O", "tags": "01001000101100110111010010110011010010011000100000010010000101110110111111221222111211221221211221211122211212222211212222212122211111112111121211111111111111111111", "positions_angstrom": [[7.891, 5.193, 6.537], [9.355, 2.14, 10.789], [6.822, 0.282, 8.267], [1.609, 0.13, 8.218], [2.13, 1.137, 10.348], [0.536, 1.276, 6.096], [8.693, 3.921, 7.202], [8.406, 7.182, 8.239], [2.896, 0.056, 14.449], [0.491, 7.145, 8.131], [8.746, 4.906, 10.241], [7.89, 1.849, 10.08], [2.058, 3.404, 5.588], [9.74, 7.282, 9.177], [9.824, 6.113, 10.298], [6.923, 8.818, 10.171], [4.563, 2.6, 8.476], [4.064, 10.244, 13.394], [9.987, 6.557, 16.752], [7.321, 5.454, 10.732], [5.439, 8.671, 7.971], [8.289, 8.795, 11.068], [3.94, 5.146, 5.449], [1.858, 6.798, 5.858], [5.001, 5.478, 9.6], [4.308, 0.776, 6.147], [5.706, 5.368, 11.021], [8.43, 7.729, 12.239], [6.03, 9.64, 9.121], [7.02, 7.79, 6.064], [3.845, 8.921, 12.484], [3.925, 0.976, 12.214], [7.302, 1.797, 8.533], [9.571, 8.65, 10.019], [4.41, 7.724, 5.703], [0.564, 7.515, 6.535], [9.398, 0.167, 12.977], [9.622, 7.086, 5.907], [4.414, 2.258, 5.399], [3.603, 7.47, 11.84], [9.891, 1.566, 12.206], [1.221, 1.483, 9.02], [6.127, 2.892, 8.574], [3.434, 6.524, 6.185], [8.486, 7.079, 17.202], [3.928, 3.719, 7.522], [5.436, 10.142, 5.79], [4.317, 1.161, 7.739], [8.194, 6.815, 6.658], [3.628, 3.622, 5.933], [8.135, 2.38, 7.249], [5.538, 10.328, 13.987], [0.884, 2.815, 6.517], [3.536, 6.479, 7.795], [10.245, 1.665, 9.553], [1.424, 10.497, 6.596], [8.848, 4.271, 8.762], [2.868, 0.084, 5.859], [5.616, 8.594, 6.354], [9.3, 3.713, 11.181], [0.703, 9.109, 6.277], [5.476, 4.129, 12.003], [2.44, 5.052, 9.988], [4.808, 10.36, 10.008], [10.112, 3.799, 6.428], [4.166, 2.418, 10.03], [3.459, 6.074, 9.365], [1.507, 2.741, 8.033], [2.323, 6.817, 12.573], [8.442, 0.504, 14.195], [3.734, 0.946, 10.604], [5.069, 6.6, 12.019], [8.445, 6.031, 14.335], [2.676, 7.182, 19.335], [10.054, 0.305, 22.591], [8.307, 9.689, 22.304], [0.474, 3.477, 19.461], [6.555, 9.367, 24.116], [8.305, 6.965, 22.112], [8.302, 1.716, 22.105], [6.694, 5.841, 17.457], [6.41, 2.778, 19.449], [1.999, 2.707, 15.971], [4.804, 8.22, 23.693], [9.172, 1.993, 18.113], [7.546, 3.512, 13.962], [1.303, 8.221, 23.697], [1.303, 4.443, 22.307], [1.244, 1.277, 17.959], [4.803, 9.69, 22.302], [8.303, 2.966, 23.691], [4.09, 4.618, 14.586], [8.304, 4.44, 22.304], [4.457, 1.834, 16.512], [8.839, 6.83, 19.463], [3.055, 1.674, 24.06], [3.058, 6.925, 24.069], [10.099, 5.656, 20.524], [6.554, 5.554, 22.596], [2.758, 0.176, 20.393], [2.831, 0.822, 16.275], [6.684, 0.212, 20.506], [4.801, 4.442, 22.305], [6.55, 6.926, 24.064], [6.553, 1.674, 24.058], [3.323, 2.76, 19.406], [6.042, 6.836, 15.85], [4.8, 6.967, 22.109], [7.723, 10.115, 17.624], [4.801, 1.716, 22.104], [10.05, 1.673, 24.063], [1.303, 9.691, 22.304], [3.053, 0.305, 22.59], [1.3, 6.969, 22.114], [10.457, 9.492, 13.187], [9.691, -0.096, 18.654], [8.305, 8.219, 23.695], [1.615, 1.792, 19.912], [3.052, 9.367, 24.117], [1.3, 1.718, 22.107], [4.802, 2.966, 23.69], [10.055, 9.366, 24.12], [10.051, 6.924, 24.073], [2.684, 9.168, 19.017], [10.053, 5.556, 22.598], [0.386, 3.097, 17.153], [1.302, 2.969, 23.693], [6.555, 0.303, 22.589], [3.052, 5.557, 22.597], [9.359, 4.214, 14.479], [6.748, 7.237, 19.166], [10.147, 0.835, 20.354], [4.753, 8.71, 19.452], [1.442, 5.493, 19.463], [4.72, 6.717, 19.895], [4.875, 3.439, 20.409], [6.553, 4.115, 24.118], [6.107, 5.211, 20.57], [3.319, 9.746, 17.306], [0.084, 7.426, 15.542], [4.83, 5.525, 18.236], [10.053, 4.114, 24.12], [6.72, 9.366, 19.193], [3.052, 4.115, 24.12], [6.156, 5.316, 14.151], [3.287, 5.146, 20.519], [6.53, 1.714, 12.511], [10.536, 7.182, 13.266], [8.735, 8.856, 19.643], [6.288, 4.26, 16.319], [9.816, 2.604, 15.568], [3.814, 4.002, 16.677], [7.549, 8.748, 15.137], [8.183, 4.974, 18.717], [1.845, 4.686, 17.698], [2.547, 4.06, 12.335], [3.438, 7.507, 10.223], [8.549, 3.091, 19.962], [0.11, 6.644, 18.282], [0.298, 4.94, 13.351], [9.975, 4.959, 16.373], [7.236, 1.813, 16.258], [0.738, 9.277, 18.511], [8.349, 10.267, 11.724]]}, "run_times": ["melt and quench of 2 cells with the learned potential PET-MAD, 64 runs (164 atoms): 2,105 to 6,146 s each on 4 vCPUs (AMD EPYC, Intel Xeon).", "r²SCAN relaxation, 128 runs (164 atoms): 163 to 2,644 s each on 16 vCPUs (AMD EPYC, Intel Xeon).", "HSE06 single point, 4 runs (164 atoms): 470 to 730 s each on 16 vCPUs (AMD EPYC, Intel Xeon)."]}